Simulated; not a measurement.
{"subject": "A step of wet etching: the Sc–O bond of Sc(OH)₂(H₂O)–OSc(OH)₂(H₂O), attacked in water by H₃PO₄, with 3 further water molecules", "context": "The cluster is a free molecule that stands for one site of Sc₂O₃, with no lattice to hold it. A metal starts with at most four neighbours here, fewer than it has in many solids, and so may react far more easily than its film. Its levels include its uptake of water, which is taken to be fast, so they aren't like for like with a nonmetal's. It can take up only the case's own few waters, which it shares with any second metal, so it may still have too few. The etchant is met in hot phosphoric acid. Clusters and etchants are crossed systematically, so this needn't be a workable etch, and one step's rate isn't a film's etch rate.", "cluster_smiles": "[OH][Sc]([OH])(<-[OH2])[O:2][Sc:1]([OH])([OH])<-[OH2]", "etchant_smiles": "[OH:3]P(O)(O)=O", "numbered_atoms": "1 is the centre, 2 leaves it, and 3 or an atom like it attacks. Protons on N, O, S and halogens are free to move, so the names are of the starting forms.", "total_charge": 0, "method": {"search": "A learned potential (OrbMol-v2), with a correction for the solvent that we fitted to DFT, searched at random for the complexes, intermediates and saddles, with protons passing directly or by way of the other molecules. It kept only paths on which the named etchant breaks the named bond, though a water may bind the centre too, and which leave the cluster's other bonds whole. So an attack by another of the molecules, on another bond or on a capping group may be faster. It also left out structures with a further bridge to a metal, which can be much lower. Most of that search ran on a quicker network that we taught to copy the potential, which then refined the lowest. A second search tried more of the waters on each metal, and other ways of sharing them and their protons, at the minima and saddles of the likelier paths, and a third did so again at those that then seemed to decide the barrier. DFT converged those that seemed clearly lower, and ωB97M-V chose among them. B3LYP-D4 binds each of a metal's ligands about 10 kJ/mol more weakly than ωB97M-V. That, and its liking for H₃O⁺, were then allowed for in choosing those forms, the paths and the side wells. All structures are closed shells, so no path by way of radicals, or of the solid's own electrons and holes, was searched.", "structures_and_vibrations": "B3LYP-D4 in PySCF, in a C-PCM continuum of water with SMD's radii (but at least 2 Å for metals), then converged the lowest candidates, followed each saddle downhill to both its ends by relaxations in short steps, and gave the vibrations, by differences of its forces. Its basis is def2-SVP on H to F, and def2-TZVP on heavier atoms without the main groups' f functions, with diffuse functions on N, chalcogens and halogens. Every structure, vibration and energy here is from DFT or beyond. ", "energies": "Final energies are single points by PySCF, in the def2-TZVPD basis with density fitting, in SMD's continuum of water at 25 °C, with SMD18's radii for Br and I and at least 2 Å for each metal. Elements past Kr have def2's scalar-relativistic core potentials, and there is no other relativity, no spin–orbit coupling and no counterpoise correction. The second continuum is C-PCM, with 1.2 times the van der Waals radii (1.32 Å for H, and at least 2.4 Å for metals) and no surface tensions. The values in a vacuum are on the same structures. There most ions with two or more negative charges don't bind their last electrons, which only the basis holds in. CCSD(T) is a composite estimate of its basis limit in a vacuum, with ωB97M-V's solvation energy added: Hartree–Fock in quadruple zeta, MP2's correlation extrapolated from triple and quadruple zeta (both by PySCF), and Psi4's DLPNO-CCSD(T) less its local MP2 in triple zeta, with its normal cut-offs, but for a tight one on pairs and looser ones on triples. The bases are jun-cc-pV(n+d)Z for H, B to F and Al to Cl, cc-pwCVnZ for the d block, and aug-cc-pwCVnZ less its highest diffuse shell for the heavier p block, with core potentials from Cu on. The d block's outer cores and the heavier p block's d shells are correlated, and other cores are frozen. On 14 small reactions of ours, the local approximation was 0.014 eV (0.6% of their mean size) from canonical CCSD(T) on average, and at most 0.04 eV (3%), and bound every complex a little too weakly.", "charges_and_bond_orders": "Charges, Wiberg's bond orders (both in intrinsic atomic orbitals) and frontier levels are ωB97M-V's in SMD. Atoms are numbered by their lines in that point's own structure, and angles are in degrees.", "free_energies": "A free energy adds to each method's energy the zero-point and thermal terms of a rigid rotor and harmonic oscillator, with Grimme's free-rotor entropy for soft modes, at 1 mol/L. Each state is the lowest arrangement that was found for it, with no symmetry number or entropy of conformers, so values are for one bond. Changes of conformer and of hydrogen bonds, the moves of protons away from an intermediate's centre or within the reactants' and products' complexes, and a metal's uptake of water are all taken to be fast.", "barriers_and_rates": "The barrier is the largest rise in free energy along the path, from the separate reactants, their complex, or any intermediate that is reached before that rise's top. B3LYP-D4, with estimated thermal terms, judges which minima off the path are so reached. But where such a minimum seemed deep enough to raise the barrier, and its way in lay within about 30 kJ/mol of that top, ωB97M-V at 25 °C settles it for all methods. Every method's barrier is along the path that is lowest by ωB97M-V, which needn't be its own lowest. Rates are Eyring's, with no tunnelling or recrossing. The continuum is that of pure water at 25 °C at every temperature, which is a rough stand-in for a hot or concentrated bath, and its own entropy is counted in the energy. Bringing molecules together costs a gas's entropy here, so a barrier from the separate reactants probably grows too fast with temperature, by roughly 15 kJ/mol in 100 K, and these rates give no reliable activation energy."}, "known_errors": "These calculations missed their check against measurements, in every method. On 31 measured rates of molecules in water, ωB97M-V's barriers are 13 kJ/mol (17%) off on average, which is over a hundredfold in rate. It orders 49 of 53 clearly different pairs of molecules' rates rightly, but its differences are about as far off as the measured ones are large. Against 19 etch rates of Si, Ge and their compounds, each taken as one site's barrier, it's 27 kJ/mol (30%) off, and orders only 16 of 21 clear pairs rightly, so it doesn't predict selectivities. Its 22 activation energies are 30 kJ/mol (51%) too low on average. No molecule tested an oxidation, fluoride's attack on Si, or any bond of Si or Ge but Si–O, and nothing tested HfO₂, ZrO₂, a low-k film or any III–V compound but AlN. For metals, ωB97M-V's barriers are 15 kJ/mol (29%) too low on average for eight exchanges on dissolved Al and Ga. Against nine etch rates of metals' oxides they are 44 (54%) too low, and order only 8 of 14 clear pairs rightly. In our own tests, three new searches in place of the one, with an earlier and less thorough way of following them up, moved 102 barriers by 4 kJ/mol (6%) on average, 13 of them by over 10, and by at most 26. Converging and vibrating the structures again in a triple-zeta basis on every atom moved 21 smaller cases' barriers by 1.2 kJ/mol (1.4%) on average, and by at most 4. The forces leave out the grid's response. Adding it, on a finer grid, moved 34 structures' free energies by 0.3 kJ/mol on average (0.4% of a typical barrier), and by at most 3.", "separate_reactants": {"about": "The zero of every level is the cluster alone at 1 mol/L, and the etchant together with its waters at 1 mol/L, each in the continuum. The cluster's form has OH(Sc) and OH(Sc)(Sc) in place of the named form's O(Sc)(Sc) and OH₂(Sc), since none was found that is clearly lower by ωB97M-V. Its metal has taken up no more water there, so the other levels include any that it then binds.", "cluster": {"centre": "Sc6", "centre's_charge": 1.46, "centre's_neighbours": [{"atoms": "Sc6–O5", "group": "OH(Sc), which leaves", "length_ang": 2.069, "bond_order": 0.47, "charge": -0.84, "hydrogen_bonds_accepted": 0}, {"atoms": "Sc6–O7", "group": "OH", "length_ang": 1.958, "bond_order": 0.78, "charge": -0.93, "hydrogen_bonds_accepted": 0, "angle_from_the_leaving_atom": 110}, {"atoms": "Sc6–O8", "group": "OH", "length_ang": 1.951, "bond_order": 0.78, "charge": -0.93, "hydrogen_bonds_accepted": 0, "angle_from_the_leaving_atom": 111}, {"atoms": "Sc6–O9", "group": "OH", "length_ang": 2.017, "bond_order": 0.59, "charge": -0.88, "hydrogen_bonds_accepted": 1, "angle_from_the_leaving_atom": 100}], "highest_filled_eV": -10.714, "lowest_empty_eV": 0.479, "imaginary_modes_counted_as_real_per_cm": ["23i"]}, "etchant_with_its_waters": {"molecules": "H₃PO₄ + 3 H₂O", "highest_filled_eV": -11.023, "imaginary_modes_counted_as_real_per_cm": ["14i"]}}, "mechanism": "binding first: the metal takes a new group, beside its waters or in place of one, and the bond breaks afterwards", "lowest_path_found": [{"point": "the reactants' complex", "molecules": "Sc₂H₁₆O₁₀²⁺ + HPO₄²⁻", "free_energy_at_25_C_kJ_per_mol": {"ωB97M-V": -118.4, "PBE0-D3(BJ)": -106.6, "r²SCAN-D4": -120.2, "LC-ωPBE-D3(BJ)": -114.6, "ωB97M-V in C-PCM": -132.7}, "energy_without_thermal_terms_by_ωB97M-V_kJ_per_mol": -217.2, "centre": "Sc6", "centre's_charge": 1.38, "centre's_neighbours": [{"atoms": "Sc6–O5", "group": "OH(Sc), which leaves", "length_ang": 2.083, "bond_order": 0.49, "charge": -0.82, "hydrogen_bonds_accepted": 0}, {"atoms": "Sc6–O7", "group": "OH₂", "length_ang": 2.166, "bond_order": 0.37, "charge": -0.73, "hydrogen_bonds_accepted": 0, "angle_from_the_leaving_atom": 85}, {"atoms": "Sc6–O8", "group": "OH", "length_ang": 1.938, "bond_order": 0.86, "charge": -0.87, "hydrogen_bonds_accepted": 0, "angle_from_the_leaving_atom": 102}, {"atoms": "Sc6–O9", "group": "OH₂", "length_ang": 2.216, "bond_order": 0.31, "charge": -0.76, "hydrogen_bonds_accepted": 0, "angle_from_the_leaving_atom": 92}, {"atoms": "Sc6–O16", "group": "OH₂", "length_ang": 2.205, "bond_order": 0.33, "charge": -0.73, "hydrogen_bonds_accepted": 0, "angle_from_the_leaving_atom": 86}, {"atoms": "Sc6–O17", "group": "OH₂", "length_ang": 2.226, "bond_order": 0.32, "charge": -0.69, "hydrogen_bonds_accepted": 0, "angle_from_the_leaving_atom": 169}], "imaginary_modes_counted_as_real_per_cm": ["100i"]}, {"point": "saddle 1", "what": "Between the two ends of its descents, Sc6–O10 forms.", "unstable_mode_per_cm": "87i", "that_mode_mostly_changes": ["Sc6–O10"], "free_energy_at_25_C_kJ_per_mol": {"ωB97M-V": -104.9, "PBE0-D3(BJ)": -89.0, "r²SCAN-D4": -105.1, "LC-ωPBE-D3(BJ)": -99.3, "ωB97M-V in C-PCM": -123.7}, "energy_without_thermal_terms_by_ωB97M-V_kJ_per_mol": -210.1, "centre": "Sc6", "centre's_charge": 1.4, "centre's_neighbours": [{"atoms": "Sc6–O5", "group": "OH(Sc), which leaves", "length_ang": 2.084, "bond_order": 0.47, "charge": -0.82, "hydrogen_bonds_accepted": 0}, {"atoms": "Sc6–O7", "group": "OH₂", "length_ang": 2.245, "bond_order": 0.29, "charge": -0.74, "hydrogen_bonds_accepted": 0, "angle_from_the_leaving_atom": 87}, {"atoms": "Sc6–O8", "group": "OH", "length_ang": 1.939, "bond_order": 0.85, "charge": -0.89, "hydrogen_bonds_accepted": 0, "angle_from_the_leaving_atom": 107}, {"atoms": "Sc6–O9", "group": "OH₂", "length_ang": 2.184, "bond_order": 0.35, "charge": -0.74, "hydrogen_bonds_accepted": 0, "angle_from_the_leaving_atom": 150}, {"atoms": "Sc6–O10", "group": "O(P)", "length_ang": 2.9, "bond_order": 0.1, "charge": -1.01, "hydrogen_bonds_accepted": 2, "angle_from_the_leaving_atom": 74}, {"atoms": "Sc6–O16", "group": "OH", "length_ang": 2.035, "bond_order": 0.58, "charge": -0.86, "hydrogen_bonds_accepted": 2, "angle_from_the_leaving_atom": 89}]}, {"point": "intermediate 1", "what": "an intermediate with the bond whole, and a new group other than water on the metal", "molecules": "Sc₂H₁₅PO₁₃ + H₂O", "free_energy_at_25_C_kJ_per_mol": {"ωB97M-V": -150.3, "PBE0-D3(BJ)": -137.5, "r²SCAN-D4": -151.3, "LC-ωPBE-D3(BJ)": -146.1, "ωB97M-V in C-PCM": -170.7}, "energy_without_thermal_terms_by_ωB97M-V_kJ_per_mol": -251.5, "centre": "Sc6", "centre's_charge": 1.36, "centre's_neighbours": [{"atoms": "Sc6–O5", "group": "OH(Sc), which leaves", "length_ang": 2.132, "bond_order": 0.42, "charge": -0.84, "hydrogen_bonds_accepted": 0}, {"atoms": "Sc6–O7", "group": "OH₂", "length_ang": 2.235, "bond_order": 0.3, "charge": -0.7, "hydrogen_bonds_accepted": 0, "angle_from_the_leaving_atom": 83}, {"atoms": "Sc6–O8", "group": "OH₂", "length_ang": 2.173, "bond_order": 0.37, "charge": -0.73, "hydrogen_bonds_accepted": 0, "angle_from_the_leaving_atom": 83}, {"atoms": "Sc6–O9", "group": "OH₂", "length_ang": 2.217, "bond_order": 0.32, "charge": -0.73, "hydrogen_bonds_accepted": 0, "angle_from_the_leaving_atom": 84}, {"atoms": "Sc6–O12", "group": "O(P)", "length_ang": 2.034, "bond_order": 0.56, "charge": -0.96, "hydrogen_bonds_accepted": 0, "angle_from_the_leaving_atom": 93}, {"atoms": "Sc6–O16", "group": "OH", "length_ang": 1.994, "bond_order": 0.7, "charge": -0.87, "hydrogen_bonds_accepted": 1, "angle_from_the_leaving_atom": 170}]}, {"point": "saddle 2", "what": "Between the two ends of its descents, Sc6–O5 breaks and H27 moves from O13 to O5.", "unstable_mode_per_cm": "782i", "that_mode_mostly_changes": ["O13–H27", "O5–H27"], "free_energy_at_25_C_kJ_per_mol": {"ωB97M-V": -115.8, "PBE0-D3(BJ)": -96.7, "r²SCAN-D4": -119.7, "LC-ωPBE-D3(BJ)": -110.3, "ωB97M-V in C-PCM": -129.9}, "energy_without_thermal_terms_by_ωB97M-V_kJ_per_mol": -206.0, "centre": "Sc6", "centre's_charge": 1.32, "centre's_neighbours": [{"atoms": "Sc6–O5", "group": "OH₂(Sc), which leaves", "length_ang": 2.416, "bond_order": 0.2, "charge": -0.76, "hydrogen_bonds_accepted": 0}, {"atoms": "Sc6–O7", "group": "OH", "length_ang": 2.081, "bond_order": 0.5, "charge": -0.9, "hydrogen_bonds_accepted": 1, "angle_from_the_leaving_atom": 79}, {"atoms": "Sc6–O8", "group": "OH", "length_ang": 1.982, "bond_order": 0.77, "charge": -0.92, "hydrogen_bonds_accepted": 0, "angle_from_the_leaving_atom": 160}, {"atoms": "Sc6–O9", "group": "OH₂", "length_ang": 2.306, "bond_order": 0.26, "charge": -0.71, "hydrogen_bonds_accepted": 0, "angle_from_the_leaving_atom": 74}, {"atoms": "Sc6–O10", "group": "O(P)", "length_ang": 2.137, "bond_order": 0.43, "charge": -1.0, "hydrogen_bonds_accepted": 0, "angle_from_the_leaving_atom": 80}, {"atoms": "Sc6–O16", "group": "OH", "length_ang": 2.043, "bond_order": 0.58, "charge": -0.88, "hydrogen_bonds_accepted": 1, "angle_from_the_leaving_atom": 101}], "other_changing_bonds": [{"atoms": "O5–H27", "length_ang": 1.2, "bond_order": 0.41}, {"atoms": "O13–H27", "length_ang": 1.223, "bond_order": 0.41}]}, {"point": "the products' complex", "molecules": "ScH₆PO₈²⁻ + ScH₁₁O₆²⁺", "free_energy_at_25_C_kJ_per_mol": {"ωB97M-V": -116.4, "PBE0-D3(BJ)": -103.3, "r²SCAN-D4": -118.7, "LC-ωPBE-D3(BJ)": -111.0, "ωB97M-V in C-PCM": -131.2}, "energy_without_thermal_terms_by_ωB97M-V_kJ_per_mol": -221.6, "centre": "Sc6", "centre's_charge": 1.38, "centre's_neighbours": [{"atoms": "Sc6–O5", "group": "OH₂(Sc), which leaves", "length_ang": 3.55, "bond_order": 0, "charge": -0.73, "hydrogen_bonds_accepted": 0}, {"atoms": "Sc6–O7", "group": "OH", "length_ang": 2.058, "bond_order": 0.51, "charge": -0.87, "hydrogen_bonds_accepted": 2}, {"atoms": "Sc6–O8", "group": "OH", "length_ang": 1.957, "bond_order": 0.81, "charge": -0.9, "hydrogen_bonds_accepted": 0}, {"atoms": "Sc6–O9", "group": "OH₂", "length_ang": 2.305, "bond_order": 0.26, "charge": -0.74, "hydrogen_bonds_accepted": 0}, {"atoms": "Sc6–O10", "group": "O(P)", "length_ang": 2.078, "bond_order": 0.49, "charge": -1.0, "hydrogen_bonds_accepted": 0}, {"atoms": "Sc6–O16", "group": "OH", "length_ang": 2.036, "bond_order": 0.6, "charge": -0.9, "hydrogen_bonds_accepted": 1}]}], "barrier": {"at_25_C_kJ_per_mol": {"ωB97M-V": 47.1, "PBE0-D3(BJ)": 47.8, "r²SCAN-D4": 43.0, "LC-ωPBE-D3(BJ)": 47.0, "ωB97M-V in C-PCM": 43.2}, "range_over_the_methods_kJ_per_mol": 4.8, "that_range_as_percent_of_ωB97M-V's_barrier": 10, "by_ωB97M-V_it_runs": "from intermediate 3, a side well that is reached more easily than that top, to saddle 2", "its_parts_by_ωB97M-V_kJ_per_mol": {"energy_in_a_vacuum": -9.4, "the_continuum": 67.1, "zero_point_energy": -12.1, "thermal_enthalpy": -1.5, "minus_T_times_entropy": 3.1}, "the_same_rise_by_the_structures'_B3LYP-D4_kJ_per_mol": 50.0}, "rates": [{"celsius": 25, "barrier_by_ωB97M-V_kJ_per_mol": 47.1, "log10_of_the_rate_per_second_with_1_mol_per_L_of_etchant": {"ωB97M-V": 4.5, "PBE0-D3(BJ)": 4.4, "r²SCAN-D4": 5.3, "LC-ωPBE-D3(BJ)": 4.6, "ωB97M-V in C-PCM": 5.2}}, {"celsius": 80, "barrier_by_ωB97M-V_kJ_per_mol": 47.4, "log10_of_the_rate_per_second_with_1_mol_per_L_of_etchant": {"ωB97M-V": 5.9, "PBE0-D3(BJ)": 5.8, "r²SCAN-D4": 6.4, "LC-ωPBE-D3(BJ)": 5.9, "ωB97M-V in C-PCM": 6.4}}, {"celsius": 160, "barrier_by_ωB97M-V_kJ_per_mol": 47.8, "log10_of_the_rate_per_second_with_1_mol_per_L_of_etchant": {"ωB97M-V": 7.2, "PBE0-D3(BJ)": 7.1, "r²SCAN-D4": 7.7, "LC-ωPBE-D3(BJ)": 7.2, "ωB97M-V in C-PCM": 7.7}}], "another_path": {"mechanism": "binding first: the metal takes a new group, beside its waters or in place of one, and the bond breaks afterwards", "points": ["the reactants' complex", "saddle 1", "intermediate 1", {"point": "saddle 3", "what": "Between the two ends of its descents, H27 moves from O13 to O5.", "unstable_mode_per_cm": "750i", "that_mode_mostly_changes": ["O5–H27", "O13–H27"], "free_energy_at_25_C_kJ_per_mol": {"ωB97M-V": -137.5, "PBE0-D3(BJ)": -120.8, "r²SCAN-D4": -141.1, "LC-ωPBE-D3(BJ)": -133.2, "ωB97M-V in C-PCM": -149.5}, "energy_without_thermal_terms_by_ωB97M-V_kJ_per_mol": -226.5, "note": "By ωB97M-V, with the thermal terms, it lies under a neighbouring minimum, and so is no barrier from that side.", "centre": "Sc6", "centre's_charge": 1.36, "centre's_neighbours": [{"atoms": "Sc6–O5", "group": "OH(Sc), which leaves", "length_ang": 2.25, "bond_order": 0.28, "charge": -0.78, "hydrogen_bonds_accepted": 1}, {"atoms": "Sc6–O7", "group": "OH₂", "length_ang": 2.232, "bond_order": 0.31, "charge": -0.7, "hydrogen_bonds_accepted": 0, "angle_from_the_leaving_atom": 80}, {"atoms": "Sc6–O8", "group": "OH₂", "length_ang": 2.173, "bond_order": 0.36, "charge": -0.73, "hydrogen_bonds_accepted": 0, "angle_from_the_leaving_atom": 96}, {"atoms": "Sc6–O9", "group": "OH", "length_ang": 1.941, "bond_order": 0.87, "charge": -0.87, "hydrogen_bonds_accepted": 0, "angle_from_the_leaving_atom": 166}, {"atoms": "Sc6–O10", "group": "O(P)", "length_ang": 2.056, "bond_order": 0.54, "charge": -0.98, "hydrogen_bonds_accepted": 0, "angle_from_the_leaving_atom": 84}, {"atoms": "Sc6–O16", "group": "OH₂", "length_ang": 2.185, "bond_order": 0.34, "charge": -0.75, "hydrogen_bonds_accepted": 0, "angle_from_the_leaving_atom": 78}], "other_changing_bonds": [{"atoms": "O5–H27", "length_ang": 1.215, "bond_order": 0.4}, {"atoms": "O13–H27", "length_ang": 1.203, "bond_order": 0.42}]}, {"point": "intermediate 2", "what": "an intermediate with the bond whole, and a new group other than water on the metal", "molecules": "Sc₂H₁₇PO₁₄", "free_energy_at_25_C_kJ_per_mol": {"ωB97M-V": -130.5, "PBE0-D3(BJ)": -113.4, "r²SCAN-D4": -131.5, "LC-ωPBE-D3(BJ)": -125.6, "ωB97M-V in C-PCM": -134.5}, "energy_without_thermal_terms_by_ωB97M-V_kJ_per_mol": -229.2, "centre": "Sc6", "centre's_charge": 1.36, "centre's_neighbours": [{"atoms": "Sc6–O5", "group": "OH₂(Sc), which leaves", "length_ang": 2.313, "bond_order": 0.23, "charge": -0.7, "hydrogen_bonds_accepted": 0}, {"atoms": "Sc6–O7", "group": "OH₂", "length_ang": 2.23, "bond_order": 0.31, "charge": -0.7, "hydrogen_bonds_accepted": 0, "angle_from_the_leaving_atom": 79}, {"atoms": "Sc6–O8", "group": "OH₂", "length_ang": 2.169, "bond_order": 0.36, "charge": -0.73, "hydrogen_bonds_accepted": 0, "angle_from_the_leaving_atom": 95}, {"atoms": "Sc6–O9", "group": "OH", "length_ang": 1.937, "bond_order": 0.88, "charge": -0.87, "hydrogen_bonds_accepted": 0, "angle_from_the_leaving_atom": 166}, {"atoms": "Sc6–O10", "group": "O(P)", "length_ang": 2.031, "bond_order": 0.58, "charge": -0.98, "hydrogen_bonds_accepted": 0, "angle_from_the_leaving_atom": 82}, {"atoms": "Sc6–O16", "group": "OH₂", "length_ang": 2.186, "bond_order": 0.34, "charge": -0.75, "hydrogen_bonds_accepted": 0, "angle_from_the_leaving_atom": 76}], "imaginary_modes_counted_as_real_per_cm": ["22i"]}, {"point": "saddle 4", "what": "Between the two ends of its descents, Sc6–O5 breaks.", "unstable_mode_per_cm": "80i", "that_mode_mostly_changes": ["O5–Sc6"], "free_energy_at_25_C_kJ_per_mol": {"ωB97M-V": -114.0, "PBE0-D3(BJ)": -94.7, "r²SCAN-D4": -113.5, "LC-ωPBE-D3(BJ)": -106.4, "ωB97M-V in C-PCM": -130.8}, "energy_without_thermal_terms_by_ωB97M-V_kJ_per_mol": -218.6, "centre": "Sc6", "centre's_charge": 1.37, "centre's_neighbours": [{"atoms": "Sc6–O5", "group": "OH₂(Sc), which leaves", "length_ang": 2.913, "bond_order": 0.08, "charge": -0.69, "hydrogen_bonds_accepted": 0}, {"atoms": "Sc6–O7", "group": "OH", "length_ang": 2.013, "bond_order": 0.63, "charge": -0.88, "hydrogen_bonds_accepted": 1, "angle_from_the_leaving_atom": 97}, {"atoms": "Sc6–O8", "group": "OH₂", "length_ang": 2.178, "bond_order": 0.34, "charge": -0.74, "hydrogen_bonds_accepted": 0, "angle_from_the_leaving_atom": 69}, {"atoms": "Sc6–O9", "group": "OH₂", "length_ang": 2.28, "bond_order": 0.27, "charge": -0.73, "hydrogen_bonds_accepted": 0, "angle_from_the_leaving_atom": 67}, {"atoms": "Sc6–O10", "group": "O(P)", "length_ang": 2.062, "bond_order": 0.52, "charge": -0.99, "hydrogen_bonds_accepted": 0, "angle_from_the_leaving_atom": 80}, {"atoms": "Sc6–O16", "group": "OH", "length_ang": 1.944, "bond_order": 0.84, "charge": -0.89, "hydrogen_bonds_accepted": 0, "angle_from_the_leaving_atom": 156}]}, "the products' complex"], "barrier_at_25_C_kJ_per_mol": {"ωB97M-V": 48.9, "PBE0-D3(BJ)": 49.8, "r²SCAN-D4": 48.2, "LC-ωPBE-D3(BJ)": 50.9, "ωB97M-V in C-PCM": 42.3}}, "other_minima": [{"point": "intermediate 3", "what": "an intermediate with the bond whole, and a new group other than water on the metal", "molecules": "Sc₂H₁₅PO₁₃ + H₂O", "free_energy_at_25_C_kJ_per_mol": {"ωB97M-V": -162.9, "PBE0-D3(BJ)": -144.5, "r²SCAN-D4": -161.7, "LC-ωPBE-D3(BJ)": -157.3, "ωB97M-V in C-PCM": -173.1}, "energy_without_thermal_terms_by_ωB97M-V_kJ_per_mol": -263.7, "centre": "Sc6", "centre's_charge": 1.36, "centre's_neighbours": [{"atoms": "Sc6–O5", "group": "OH(Sc), which leaves", "length_ang": 2.096, "bond_order": 0.47, "charge": -0.81, "hydrogen_bonds_accepted": 0}, {"atoms": "Sc6–O7", "group": "OH₂", "length_ang": 2.22, "bond_order": 0.31, "charge": -0.7, "hydrogen_bonds_accepted": 0, "angle_from_the_leaving_atom": 87}, {"atoms": "Sc6–O8", "group": "OH", "length_ang": 2.027, "bond_order": 0.61, "charge": -0.88, "hydrogen_bonds_accepted": 1, "angle_from_the_leaving_atom": 89}, {"atoms": "Sc6–O12", "group": "O(P)", "length_ang": 2.123, "bond_order": 0.44, "charge": -0.99, "hydrogen_bonds_accepted": 1, "angle_from_the_leaving_atom": 96}, {"atoms": "Sc6–O13", "group": "O(P)", "length_ang": 2.127, "bond_order": 0.46, "charge": -1.05, "hydrogen_bonds_accepted": 0, "angle_from_the_leaving_atom": 91}, {"atoms": "Sc6–O16", "group": "OH₂", "length_ang": 2.199, "bond_order": 0.34, "charge": -0.72, "hydrogen_bonds_accepted": 0, "angle_from_the_leaving_atom": 169}]}], "ways_into_side_wells": [{"from": "intermediate 1", "to": "intermediate 3", "point": "saddle 5", "what": "Between the two ends of its descents, Sc6–O10 forms.", "unstable_mode_per_cm": "73i", "that_mode_mostly_changes": ["Sc6–O10"], "free_energy_at_25_C_kJ_per_mol": {"ωB97M-V": -140.4, "PBE0-D3(BJ)": -126.2, "r²SCAN-D4": -139.5, "LC-ωPBE-D3(BJ)": -136.2, "ωB97M-V in C-PCM": -163.2}, "energy_without_thermal_terms_by_ωB97M-V_kJ_per_mol": -235.0, "centre": "Sc6", "centre's_charge": 1.39, "centre's_neighbours": [{"atoms": "Sc6–O5", "group": "OH(Sc), which leaves", "length_ang": 2.075, "bond_order": 0.5, "charge": -0.82, "hydrogen_bonds_accepted": 0}, {"atoms": "Sc6–O7", "group": "OH₂", "length_ang": 2.204, "bond_order": 0.33, "charge": -0.73, "hydrogen_bonds_accepted": 0, "angle_from_the_leaving_atom": 161}, {"atoms": "Sc6–O8", "group": "OH₂", "length_ang": 2.149, "bond_order": 0.37, "charge": -0.74, "hydrogen_bonds_accepted": 0, "angle_from_the_leaving_atom": 84}, {"atoms": "Sc6–O9", "group": "OH", "length_ang": 1.934, "bond_order": 0.86, "charge": -0.88, "hydrogen_bonds_accepted": 0, "angle_from_the_leaving_atom": 103}, {"atoms": "Sc6–O10", "group": "O(P)", "length_ang": 3.044, "bond_order": 0.07, "charge": -1.01, "hydrogen_bonds_accepted": 2, "angle_from_the_leaving_atom": 84}, {"atoms": "Sc6–O12", "group": "O(P)", "length_ang": 2.057, "bond_order": 0.52, "charge": -1.0, "hydrogen_bonds_accepted": 0, "angle_from_the_leaving_atom": 91}]}], "net_reaction": {"about": "That bond's reaction with the neutral reagent, between separate molecules in the continuum with no explicit water, each at 1 mol/L but for water, which is pure. The form of [OH][Sc]([OH])(<-[OH2])[O][Sc]([OH])([OH])<-[OH2] that is used has OH(Sc) and OH(Sc)(Sc) in place of the named form's O(Sc)(Sc) and OH₂(Sc), since none was found that is clearly lower by ωB97M-V. Against eight measured equilibria, ωB97M-V's net reactions are 28 kJ/mol (109%) too favourable for the four in which HF replaces a borate's OH, and 6 (47%) off on average for the rest.", "smiles": "O=P(O)(O)O + [OH][Sc]([OH])(<-[OH2])[O][Sc]([OH])([OH])<-[OH2] >> O=P(O)(O)[O][Sc]([OH])([OH])<-[OH2] + [OH][Sc]([OH])([OH])<-[OH2]", "free_energy_at_25_C_kJ_per_mol": {"ωB97M-V": -23.2, "PBE0-D3(BJ)": -20.9, "r²SCAN-D4": -20.6, "LC-ωPBE-D3(BJ)": -23.9, "CCSD(T)": -23.5, "ωB97M-V in C-PCM": -10.4}, "energy_without_thermal_terms_by_ωB97M-V_kJ_per_mol": -17.9}, "other_saddles_or_held_points": {"about": "These are the structures' own B3LYP-D4 energies, with no thermal terms, above the reactants' complex. None is on the paths above.", "list": [{"between": ["intermediate 1", "an intermediate with the bond whole, and a new group other than water on the metal"], "is_a_saddle": true, "energy_kJ_per_mol": 16.4, "changing_bonds_ang": ["O–H 1.31", "O–H 1.14"]}, {"between": ["the reactants' complex", "an intermediate with the bond whole, and a new group other than water on the metal"], "is_a_saddle": false, "energy_kJ_per_mol": 20.9, "changing_bonds_ang": ["Sc–O 3.09"]}]}, "starts_in_the_search": 10373, "doubts": ["Some of these results are doubtful; see the notes after them."], "series": ["M(OH)₂(H₂O)–OM(OH)₂(H₂O), in which what changes is the element M", "Sc(OH)₂(H₂O)–OSc(OH)₂(H₂O) with each etchant"], "structures_ang": {"the separate cluster": ["O -1.717 0.065 -2.332", "Sc -1.413 0.875 -0.599", "O -2.883 1.906 0.095", "O 0.380 2.009 -0.676", "O -0.789 -0.572 0.709", "Sc 1.168 -1.219 0.883", "O 1.619 -1.503 2.767", "O 1.475 -2.840 -0.157", "O 2.131 0.388 0.133", "H -2.370 0.312 -3.000", "H -3.720 2.187 -0.300", "H 0.440 2.872 -0.238", "H 1.185 1.424 -0.358", "H 1.774 -2.362 3.184", "H 1.221 -3.002 -1.076", "H -1.407 -0.846 1.405", "H 2.907 0.306 -0.440"], "the reactants' complex": ["O 0.849 -2.459 0.563", "Sc 1.819 -1.134 -0.638", "O 0.734 -1.915 -2.346", "O 3.649 -1.754 -0.772", "O 1.531 0.331 0.808", "Sc -0.126 0.578 2.046", "O -0.661 2.196 0.709", "O 0.608 1.607 3.515", "O -1.355 -0.787 0.807", "O -0.474 1.645 -1.796", "P -1.566 0.735 -2.395", "O -2.554 1.692 -3.271", "O -2.483 0.156 -1.335", "O -0.963 -0.289 -3.350", "O 1.903 0.640 -1.952", "O 0.399 -1.396 2.878", "O -2.113 0.754 3.033", "H 0.655 -1.972 2.082", "H 0.290 -2.769 -2.228", "H 4.441 -1.211 -0.890", "H 0.044 -1.279 -2.767", "H -0.618 2.002 -0.293", "H 0.329 1.843 4.409", "H -1.789 -0.422 -0.032", "H -0.815 -1.565 0.541", "H 0.993 1.096 -1.949", "H 2.008 1.153 0.621", "H -1.476 2.697 0.868", "H -2.102 2.122 -4.015", "H 2.130 0.489 -2.882", "H 1.151 -1.408 3.490", "H -2.926 0.520 2.556", "H 0.820 -3.409 0.386", "H -2.331 1.512 3.599"], "saddle 1": ["O 2.265 -1.888 1.109", "Sc 2.103 -0.361 -0.485", "O 0.346 -1.672 -0.841", "O 2.753 -1.523 -2.264", "O 1.211 0.804 0.997", "Sc -0.633 0.443 1.899", "O -1.181 2.546 1.335", "O -0.441 0.846 3.787", "O -2.785 0.107 1.747", "O -1.240 1.199 -0.833", "P -2.309 0.388 -1.595", "O -2.814 1.302 -2.848", "O -3.517 0.122 -0.705", "O -1.705 -0.832 -2.263", "O 1.145 1.084 -1.794", "O -0.253 -1.552 1.776", "O 3.926 0.290 -0.376", "H -0.801 -2.213 2.222", "H -0.399 -1.353 -1.437", "H 2.110 -1.952 -2.850", "H -0.072 -1.805 0.048", "H -1.379 2.307 0.383", "H -0.030 0.262 4.439", "H -3.138 0.093 0.784", "H -3.127 -0.691 2.179", "H 0.178 1.183 -1.480", "H 1.430 1.747 0.938", "H -1.995 2.915 1.713", "H -3.296 2.096 -2.565", "H 1.116 0.897 -2.745", "H 2.924 -1.704 1.796", "H 4.751 0.042 -0.813", "H 1.364 -1.892 1.562", "H 3.492 -1.235 -2.823"], "intermediate 1": ["O -2.944 0.205 0.065", "Sc -1.758 1.148 -1.569", "O -1.874 2.845 -0.185", "O -0.165 2.027 -2.462", "O -0.730 -0.636 -1.590", "Sc 1.058 -0.879 -0.455", "O 1.379 -2.605 -1.837", "O 1.852 0.571 -1.866", "O -0.187 -2.214 0.803", "O -1.357 -0.297 2.136", "P -0.301 0.820 2.097", "O 0.580 0.619 0.837", "O 0.666 0.673 3.361", "O -0.896 2.210 2.151", "O -3.174 1.232 -2.897", "O 2.776 -1.408 0.410", "O 2.397 -1.300 3.046", "H -2.409 -0.033 0.884", "H -1.439 3.660 -0.481", "H 1.115 1.235 -2.143", "H -1.513 2.654 0.746", "H 0.941 -2.627 -2.703", "H -0.017 2.982 -2.406", "H -0.721 -1.599 1.400", "H 0.298 -2.813 1.392", "H 2.626 1.092 -1.602", "H -1.261 -1.436 -1.713", "H 2.260 -2.993 -1.963", "H -4.044 0.821 -2.791", "H -3.704 0.715 0.385", "H 3.371 -2.116 0.128", "H 3.243 -1.116 3.481", "H 1.329 -0.082 3.271", "H 2.604 -1.356 2.066"], "saddle 2": ["O -1.189 -1.479 -0.977", "Sc 0.333 -1.872 0.568", "O -0.555 -3.891 0.455", "O 1.801 -2.549 1.621", "O 0.778 0.238 0.607", "Sc -1.088 1.760 0.415", "O -1.315 1.116 2.381", "O -2.121 3.452 0.427", "O 0.755 3.070 0.871", "O -0.432 1.749 -1.619", "P 0.768 1.108 -2.315", "O 1.209 2.030 -3.554", "O 1.960 1.075 -1.319", "O 0.482 -0.257 -2.904", "O 1.518 -2.111 -1.282", "O -2.586 0.489 -0.147", "O -1.033 -1.359 2.126", "H -1.828 -0.741 -0.653", "H -0.042 -4.692 0.648", "H 2.540 -3.161 1.517", "H -1.186 -4.124 -0.245", "H -1.095 -1.853 2.956", "H -1.722 4.318 0.588", "H 0.622 4.027 0.787", "H 1.508 2.860 0.293", "H 2.482 -2.071 -1.193", "H 1.477 0.626 -0.289", "H -1.162 -0.326 2.325", "H 1.377 2.958 -3.315", "H 1.266 -1.458 -1.996", "H -3.223 0.223 0.530", "H 1.209 0.482 1.441", "H -0.793 -1.110 -1.798", "H -0.716 1.476 3.049"], "the products' complex": ["O -1.036 -1.362 -0.801", "Sc 0.517 -2.056 0.599", "O -0.575 -3.934 0.231", "O 1.725 -3.092 1.690", "O 1.394 -0.113 0.948", "Sc -1.345 2.044 0.283", "O -0.704 1.146 2.021", "O -2.489 3.613 0.530", "O 0.619 3.231 0.500", "O -0.596 1.763 -1.635", "P 0.748 1.240 -2.177", "O 1.083 2.090 -3.511", "O 1.852 1.477 -1.148", "O 0.647 -0.194 -2.667", "O 1.699 -2.085 -1.225", "O -2.661 0.533 -0.072", "O -0.902 -1.411 2.116", "H -1.717 -0.673 -0.483", "H -0.197 -4.810 0.402", "H 1.883 -4.024 1.882", "H -1.211 -4.032 -0.495", "H -0.793 -1.774 3.008", "H -2.161 4.511 0.675", "H 0.595 4.118 0.108", "H 1.250 2.709 -0.066", "H 2.666 -2.081 -1.158", "H 1.655 0.439 0.155", "H -0.925 -0.392 2.207", "H 1.173 3.045 -3.350", "H 1.433 -1.345 -1.860", "H -3.248 0.257 0.646", "H 0.744 0.457 1.449", "H -0.630 -0.965 -1.607", "H -0.491 1.670 2.806"], "saddle 3": ["O 0.003 1.799 1.310", "Sc -0.518 -0.122 1.886", "O -1.471 -2.182 2.055", "O -0.930 0.280 3.767", "O -0.348 -0.706 -0.322", "Sc 1.398 -0.024 -1.566", "O 0.620 -1.667 -2.861", "O 2.047 1.528 -0.190", "O 2.906 0.125 -2.778", "O 0.057 1.363 -2.277", "P -1.383 1.807 -1.935", "O -1.281 2.834 -0.714", "O -2.119 0.534 -1.384", "O -2.120 2.476 -3.047", "O 1.294 -1.015 2.049", "O 2.355 -1.446 -0.211", "O -2.676 0.332 1.270", "H 1.289 1.715 0.476", "H -0.968 -2.938 1.711", "H -1.242 -0.328 4.450", "H -2.372 -2.285 1.708", "H -3.073 1.090 1.725", "H 2.837 1.335 0.337", "H 0.879 -1.671 -3.796", "H 3.329 -0.455 -3.424", "H 1.670 -1.347 2.875", "H -1.287 -0.177 -0.883", "H -0.327 -1.880 -2.842", "H -0.798 2.451 0.096", "H 3.323 -1.434 -0.173", "H 2.007 -1.329 0.756", "H -0.469 -1.667 -0.383", "H 0.079 2.462 2.012", "H -2.712 0.541 0.305"], "intermediate 2": ["O 0.162 1.840 1.253", "Sc -0.431 -0.001 1.972", "O -1.452 -2.010 2.258", "O -0.695 0.495 3.845", "O -0.411 -0.756 -0.274", "Sc 1.305 -0.123 -1.691", "O 0.430 -1.823 -2.838", "O 2.068 1.432 -0.385", "O 2.735 -0.041 -2.994", "O -0.080 1.222 -2.319", "P -1.473 1.782 -1.911", "O -1.193 2.870 -0.761", "O -2.273 0.629 -1.266", "O -2.176 2.489 -3.030", "O 1.341 -0.981 1.995", "O 2.255 -1.529 -0.312", "O -2.556 0.519 1.369", "H 2.887 1.226 0.092", "H -0.993 -2.803 1.937", "H -0.940 -0.082 4.582", "H -2.372 -2.099 1.961", "H -2.899 1.324 1.786", "H 1.364 1.662 0.327", "H 0.590 -1.847 -3.795", "H 3.164 -0.703 -3.551", "H 1.963 -1.364 0.666", "H -1.241 -0.336 -0.722", "H -0.506 -2.048 -2.716", "H -0.695 2.489 0.033", "H 3.224 -1.559 -0.321", "H 1.732 -1.369 2.789", "H -0.547 -1.718 -0.263", "H 0.320 2.541 1.902", "H -2.606 0.673 0.383"], "saddle 4": ["O -0.675 -1.723 -0.794", "Sc 0.835 -1.758 0.833", "O 2.428 -2.177 1.894", "O 0.396 -3.923 0.667", "O 1.012 0.419 0.673", "Sc -1.598 1.594 0.130", "O -2.606 -0.135 -0.084", "O -1.399 1.074 2.236", "O 0.042 3.166 0.337", "O -0.885 1.417 -1.796", "P 0.510 1.166 -2.408", "O 0.542 1.919 -3.837", "O 1.579 1.772 -1.499", "O 0.728 -0.298 -2.741", "O 2.119 -1.735 -1.010", "O -2.964 2.978 0.126", "O -0.494 -1.321 2.285", "H -1.482 -1.171 -0.522", "H -0.463 -4.212 0.319", "H 0.620 -4.530 1.390", "H 3.262 -2.566 1.600", "H -0.866 1.645 2.811", "H -1.038 0.115 2.344", "H -0.233 4.072 0.128", "H 0.727 2.923 -0.335", "H 3.038 -1.453 -0.892", "H 1.432 0.899 -0.102", "H -3.120 -0.491 0.655", "H 0.419 2.881 -3.771", "H 1.734 -1.167 -1.740", "H -3.916 2.804 0.131", "H 1.216 0.924 1.474", "H -0.332 -1.286 -1.608", "H -0.567 -1.822 3.109"], "intermediate 3": ["O -2.239 0.269 -0.343", "Sc -1.345 -1.545 -1.265", "O -1.691 -2.337 0.740", "O -1.097 -3.142 -2.341", "O 0.609 -1.295 -0.586", "Sc 1.182 0.004 0.956", "O 3.040 -1.202 1.108", "O -0.106 -0.951 2.195", "O -3.517 -1.739 -1.779", "O 0.130 2.108 -2.015", "P 0.755 2.251 -0.629", "O -0.174 1.561 0.464", "O 2.026 1.348 -0.460", "O 1.040 3.699 -0.257", "O -0.900 -0.097 -2.825", "O 2.134 1.141 2.581", "O 2.262 3.733 2.096", "H 1.864 0.976 3.497", "H -1.507 -3.280 0.869", "H -1.708 -3.633 -2.905", "H -1.091 -1.826 1.407", "H 3.291 -1.800 0.386", "H -0.535 -0.536 2.956", "H -3.866 -2.590 -2.087", "H -4.211 -1.342 -1.228", "H -0.473 0.783 -2.503", "H 1.223 -1.219 -1.332", "H 3.863 -0.801 1.430", "H -1.486 0.866 -0.017", "H -0.372 -0.406 -3.576", "H 2.180 2.140 2.462", "H 1.726 4.261 2.706", "H -2.796 0.818 -0.915", "H 1.787 3.783 1.210"], "saddle 5": ["O 1.110 -2.632 -0.038", "Sc 0.271 -1.593 -1.589", "O 1.734 -0.009 -0.988", "O -0.704 -2.974 -2.583", "O -1.309 -0.972 -0.353", "Sc -1.384 -0.036 1.497", "O -0.732 0.955 3.354", "O 0.308 -1.283 1.944", "O -3.002 -0.759 2.272", "O 0.555 1.940 0.234", "P -0.807 2.446 -0.245", "O -1.897 1.744 0.604", "O -1.034 2.337 -1.731", "O -0.918 4.027 0.077", "O -0.338 0.097 -2.932", "O 1.964 -1.965 -3.043", "O 1.387 2.380 2.720", "H 0.873 -3.565 0.061", "H 2.435 -0.324 -0.398", "H -0.444 -3.487 -3.359", "H 0.098 1.511 3.239", "H -1.384 1.522 3.795", "H 1.041 -0.980 2.500", "H -3.634 -1.346 1.834", "H 2.091 -2.860 -3.394", "H 2.850 -1.631 -2.832", "H 1.300 0.771 -0.514", "H 0.695 -1.877 1.182", "H -1.041 -0.112 -3.566", "H -2.069 -0.700 -0.892", "H -0.796 4.241 1.017", "H 1.162 2.252 1.756", "H 2.231 1.924 2.855", "H -0.612 0.957 -2.485"]}, "notes_on_the_results": {"doubts": ["For the reactants' complex: a further imaginary mode of 100i cm⁻¹ remained, though it was pushed along that mode and relaxed again."]}, "run_times": ["search by a learned potential (OrbMol-v2) plus a model of solvation (34 atoms): 1,067 s on 32 vCPUs (AMD EPYC).", "convergence of saddles, with the descents to their ends, by B3LYP-D4 in C-PCM water, in PySCF, 14 runs (34 atoms): 1,067 to 2,869 s each on 16 vCPUs (AMD EPYC, Intel Xeon).", "relaxation of the lowest candidates by B3LYP-D4 in C-PCM water, in PySCF, 14 runs (34 atoms): 100 to 1,932 s each on 16 vCPUs (AMD EPYC, Intel Xeon).", "search by a learned potential (OrbMol-v2) plus a model of solvation, 10 runs (15 to 34 atoms): 74 to 2,655 s each on 16 vCPUs (AMD EPYC, Intel Xeon).", "vibrations by B3LYP-D4 in C-PCM water, in PySCF, 22 runs (34 atoms): 830 to 2,265 s each on 32 vCPUs (AMD EPYC, Intel Xeon).", "def2-TZVPD single points in PySCF, in four functionals in SMD water, and in ωB97M-V also in C-PCM and a vacuum, 24 runs (34 atoms): 751 to 1,296 s each on 16 vCPUs (AMD EPYC, Intel Xeon).", "relaxed scan of a bond by B3LYP-D4 in C-PCM water, in PySCF (34 atoms): 1,898 s on 16 vCPUs (AMD EPYC).", "relaxation of the lowest candidates by B3LYP-D4 in C-PCM water, in PySCF, 3 runs (15 to 17 atoms): 249 to 338 s each on 8 vCPUs (AMD EPYC).", "vibrations by B3LYP-D4 in C-PCM water, in PySCF, 5 runs (15 to 17 atoms): 191 to 406 s each on 16 vCPUs (AMD EPYC).", "def2-TZVPD single points in PySCF, in four functionals in SMD water, and in ωB97M-V also in C-PCM and a vacuum, 7 runs (8 to 17 atoms): 127 to 538 s each on 4 vCPUs (AMD EPYC, Intel Xeon).", "relaxation of the lowest candidates by B3LYP-D4 in C-PCM water, in PySCF, 4 runs (8 to 17 atoms): 66 to 276 s each on 4 vCPUs (AMD EPYC, Intel Xeon).", "search by a learned potential (OrbMol-v2) plus a model of solvation, 2 runs (8 to 10 atoms): 161 to 258 s each on 4 vCPUs (AMD EPYC).", "vibrations by B3LYP-D4 in C-PCM water, in PySCF, 2 runs (8 to 10 atoms): 79 to 135 s each on 4 vCPUs (AMD EPYC)."]}